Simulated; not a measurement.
{"formula": "RuSn4", "space_group": "I4/mmm", "property": "optical response and colour of a metal", "method": {"name": "r²SCAN", "program": "dft", "known_error": "In our tests on 21 metals, its reflectance near 633 nm missed the measured one by 4 percentage points in the median, but by 19 to 28 in copper, TiN and AuAl₂, and in an earlier test by 38 in VN."}, "notes": ["The spectrum is that of independent particles, without local fields or spin–orbit coupling. The free electrons' damping isn't calculated, but taken as 0.1 eV. The transitions between bands are smeared by 0.1 eV, and their lifetimes, which would smooth peaks and dips, are left out.", "A reflectance is a flat surface's at normal incidence, and the colour is that of its mirror reflection in daylight. They and ε are means over polarisations. The film is free-standing and has that mean ε, and the sunlight is AM1.5G. The sphere is far smaller than the wavelength, and a value for a range is a mean over photon energy. The dip is the lowest clear local minimum from 390 to 750 nm, and its place is only rough.", "The lowest plasmon is taken as the first energy at which ε₁ rises through zero with an ε₂ under 2, or under 5 if that zero is sharp. The strongest peak of energy loss can lie far higher. Over 8 eV ε₁ often grazes zero, so the plasmon can be many eV wide, and another zero could have counted. Its energy hasn't been tested against measurement.", "The remaining notes are on the crystal's structure and ground state.", "r²SCAN puts grey tin, the reference for Sn, about 0.1 eV per atom too far below white tin, the metal (against the real difference in Mehl et al., arXiv:2010.07168). So a metal's formation energy can be about 0.1 eV too high for each Sn atom, as our fit to measured intermetallics also finds, with a wide scatter. That changes its energy above the hull only where elemental Sn is a competing phase."], "values": {"unscreened_plasma_energy_of_free_electrons_eV": 4.81, "least_unscreened_plasma_energy_over_polarisations_eV": 3.88, "polarisation_of_plasmon_and_onset": "across c", "lowest_plasmon_eV": 14.84, "interband_onset_eV": null, "reflectance_percent": {"450 nm": 53, "550 nm": 49, "633 nm": 47, "650 nm": 45}, "permittivity_at_633_nm": {"ε1": 8.3, "ε2": 19}, "dip_in_reflectance": {"wavelength_nm": 680, "reflectance_percent": 45}, "interband_ε2": {"0.5 eV": 17, "0.75 eV": 28, "1 eV": 34, "1.25 eV": 27, "1.5 eV": 17, "2 eV": 19, "3 eV": 24, "5 eV": 7.5}, "colour_CIELAB": {"L*": 75, "a*": 2, "b*": -4, "C*": 4}, "sunlight_absorbed_by_an_opaque_piece_percent": 44, "daylight_through_a_10_nm_film_percent": 23, "width_of_hyperbolic_range_eV": 0.0, "absorption_of_a_small_sphere_in_water_um2_per_um3": {"400 to 700 nm": 10, "700 to 1350 nm": 6.4}, "mean_interband_ε2_from_800_to_2500_nm": 26}, "structure": {"cell": {"a": 4.448, "c": 12.185}, "sites": [["Ru", "2a", 0, 0, 0], ["Sn", "8g", 0, 0.5, 0.1299]], "relaxed_in": "r²SCAN", "starting_structure": "a calculated one from the Alexandria database"}, "ground_state": {"method": "r²SCAN", "program": "dft", "energy_above_hull_meV_per_atom": 81, "magnetic_order": "none"}, "notes_on_the_results": {"notes": ["The free electrons' plasma energy is 4.81 eV (5.2 across c and 3.9 along c). The plasmon is given for light polarised across c, where the crystal conducts best. That polarisation's ε₁ first rises through zero at 1.69 eV, but with an ε₂ of 12 that is too damped to count as a plasmon. The lowest zero that is sharp, or has little loss, is the plasmon at 14.84 eV.", "Up to 8 eV, the mean ε₂ of the transitions between bands has local peaks of 34 at 1.0 eV and 25 at 2.9 eV. For light polarised across c, the ε₂ of the transitions between bands is already over 1 at 0.3 eV, the lowest energy that is looked at, so no onset is given. A clear window, in which it stays under 1 just above the plasmon, is looked for only where the plasmon lies under 5 eV.", "At 633 nm, by axis, ε is 7.7 + 14i across c and 9.5 + 29i along c. Depending on the polarisation, it reflects 42% across c and 56% along c, a contrast of 14 points.", "Between 0.5 and 5 eV, a small sphere of it in water absorbs with its most prominent peak at 1.68 eV, where its cross-section for each volume is 11 μm² per μm³ and ε is −0.26 + 12i for the polarisation that absorbs most. By 5 eV that cross-section has risen further, to 69. The sphere's plasmon needs ε₁ near −3.5 and a small ε₂.", "From 0.61 eV to 1.68 eV, ε₁ is negative for one polarisation and positive for another, and that is the widest of several such stretches. But to count as hyperbolic it has to be larger in size than ε₂ in both, and no such range is 0.05 eV wide. Within that stretch it comes nearest at 0.69 eV, where ε is −22 + 40i across c and 12 + 20i along c.", "The remaining notes are on the crystal's structure and ground state.", "The crystal's relaxation began in space group Ccce with 10 atoms in the primitive cell, and ended within 0.03 Å of the higher symmetry of space group I4/mmm."]}, "run_times": {"this_property": ["r²SCAN single point with independent-particle optics (5 atoms, 512 k-points, 77 bands, k·p interpolation between the k-points): 27 s on 4 vCPUs (AMD EPYC)."]}}